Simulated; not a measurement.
{"formula": "GaCr3VSe8", "space_group": "R3m", "property": "orbital make-up of the electronic states", "method": {"name": "r²SCAN, with Löwdin's projections of the states", "program": "our DFT code", "known_error": "In our tests on 61 crystals, our DFT code and VASP agreed within 0.05 eV on a centre and 1 point on a share nine times in ten, but another choice of orbitals often changes a share by 10 to 60% of itself, and typically moves a centre by 0.1 eV, or by 0.3 for an early metal's d and 0.7 for a metal's p."}, "notes": ["Our DFT code projects the states on free atoms' orbitals, made orthogonal by Löwdin's method, and our own script averages over energy, so counts and shares are approximate.", "A shell's centre is the mean energy of the middle 80% of its filled states, over all its element's atoms, and its marks are the means around their 10% and 90% points. Its count includes its share of the bonds, so a formally empty shell has one too.", "Energies are from the Fermi level, and states are counted down to −17 eV. A shell may have gaps between its marks, so its centre is a mean and needn't be a level. Weight in a distant band can pull a mark far out, and the centre too.", "Densities of states are of both spins, and are converged to about 5%, except beside narrow peaks and in dips. Those at the Fermi level are averaged over about 0.1 eV, so beside a steep edge they take in its tail.", "The rest of the states lies in shells that aren't named, such as most elements' outer s, or in no orbital, as between the atoms. Most metals' empty p shells aren't projected on, so their neighbours' counts and shares take in part of that weight.", "These states are calculated without spin–orbit coupling, which would split Se 4p.", "The remaining notes are on the crystal's structure and ground state.", "Without a U, r²SCAN can turn an insulating sulfide or selenide with moments into a metal, as r²SCAN did GaV₄S₈ in our tests, though most such metals had no gap in HSE06 either.", "r²SCAN can give a metal moments that are too large, or that the real one lacks, and can choose the wrong order."], "caution": "The crystal's structure or ground state is in some doubt; see the notes after the results.", "structure": {"cell": {"a": 7.368, "c": 17.871}, "sites": [["Ga", "3a", 0, 0, 0], ["Cr", "9b", 0.1573, 0.8427, 0.4585], ["V", "3a", 0, 0, 0.6046], ["Se", "3a", 0, 0, 0.3775], ["Se", "3a", 0, 0, 0.8647], ["Se", "9b", 0.1518, 0.8482, 0.708], ["Se", "9b", 0.1684, 0.8316, 0.2035]], "relaxed_in": "r²SCAN", "starting_structure": "a calculated one from the Materials Project"}, "values": {"filled_shells": {"Ga 4s": {"electrons_per_atom": 1.1, "centre_eV": -7.99, "lower_mark_eV": -14.2, "upper_mark_eV": -4.0}, "Ga 4p": {"electrons_per_atom": 1.7, "centre_eV": null, "lower_mark_eV": null, "upper_mark_eV": -2.0}, "Cr 3d": {"electrons_per_atom": 4.8, "centre_eV": -2.5, "lower_mark_eV": -5.0, "upper_mark_eV": -1.2}, "V 3d": {"electrons_per_atom": 3.7, "centre_eV": -2.12, "lower_mark_eV": -5.0, "upper_mark_eV": -0.2}, "Se 4p": {"electrons_per_atom": 4.5, "centre_eV": -3.22, "lower_mark_eV": -5.3, "upper_mark_eV": -1.4}}, "states_at_the_fermi_level_per_eV_per_atom": 0.32, "mean_states_per_eV_per_atom_in_ranges_from_the_fermi_level": {"−1.5 to 0 eV": 0.44, "−0.3 to 0 eV": 0.26, "0 to 0.3 eV": 0.37, "0 to 1.5 eV": 0.32}, "shares_at_the_fermi_level_percent": {"V 3d": 48, "Se 4p": 33, "Cr 3d": 13, "Ga 4p": 1, "Ga 4s": 1, "the rest": 4}, "states_at_the_fermi_level_per_eV_per_atom_of_its_element": {"Ga 4s": 0.024, "Ga 4p": 0.035, "Cr 3d": 0.18, "V 3d": 2.04, "Se 4p": 0.17}}, "ground_state": {"method": "r²SCAN", "program": "our DFT code", "energy_above_hull_meV_per_atom": 10, "magnetic_order": "ferromagnetic"}, "notes_on_the_results": {"notes": ["Part of Ga 4p lies far down, among the s bands, which pull its lower mark down to −13.7 eV, and can pull its centre too, which comes out at −6.63 eV, so neither is given as a value.", "Within 1.5 eV of the Fermi level the density of states, per eV and atom and averaged over about 0.1 eV, is highest (0.88) at −1.20 eV. Unaveraged, it is under 0.002, as in a gap or a very light band, from about −0.52 to −0.27 eV.", "The remaining notes are on the crystal's structure and ground state.", "The gap depends on the magnetic order: on the k-points of the final runs in r²SCAN, an order with opposed spins at +12.8 meV per Cr or V atom has a gap of about 0.4 eV, where the given order has none.", "The V ions lie on a symmetry axis and, by a rough count from the net moment, may have their d level partly filled, and no run started from a Jahn–Teller distortion that alternates from ion to ion. So r²SCAN could have missed a gap that needs such a distortion, or an order of the orbitals or charges."]}, "run_times": {"this_property": ["Our DFT code, r²SCAN single point with density of states (13 atoms, 6×6×6 k-mesh, 11×11×11 k-mesh for the density of states, spin-polarised): 2.1 min on 16 vCPUs (AMD EPYC)."]}}